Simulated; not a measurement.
{"formula": "CrCo3P4", "space_group": "Pm", "property": "surface energy and work function", "of": {"face": "(0 0 1)", "terminations": ["P, with Co at 0.72 Å and Cr at 1.33 Å beneath it as cut", "P, with Co at 0.76 Å beneath it as cut"]}, "method": {"name": "r²SCAN on a slab", "program": "dft"}, "notes": ["The cut breaks 18.5 Co–P (2.21 to 2.31 Å), 12.3 Co–Co (2.80 Å) and 6.2 Cr–P (2.34 Å) bonds per nm², besides 12.3 P–P (2.64 Å) contacts, for the two new faces together.", "The slab's two sides differ, so its energy and stress are their means, and any pair of numbers is in the order of the terminations.", "The slab is bare and stoichiometric. A learned potential (PET-OMat) chose its cut and starting positions, from which r²SCAN relaxed it, with its middle held.", "The remaining notes are on the crystal's structure and ground state.", "r²SCAN puts the magnetic metals Cr, Fe and Co too low in energy beside many of their compounds, so one that has been made can seem unstable, most of all where that element is among its competing phases."], "caution": "Some of these results are doubtful; see the notes after them.", "values": {"mean_surface_energy_J_per_m2": null, "work_function_eV": null}, "structure": {"cell": {"a": 5.082, "b": 3.19, "c": 5.669, "beta": 90.32}, "sites": [["Cr", "1a", 0, 0, 0], ["Co", "1a", 0.4966, 0, 0.1077], ["Co", "1b", 0.4976, 0.5, 0.5134], ["Co", "1b", 0.9989, 0.5, 0.6007], ["P", "1a", 0.182, 0, 0.3796], ["P", "1a", 0.6908, 0, 0.7262], ["P", "1b", 0.3072, 0.5, 0.8812], ["P", "1b", 0.7997, 0.5, 0.2341]], "relaxed_in": "r²SCAN", "starting_structure": "a calculated one, made by putting other elements into a structure from the Materials Project or the Crystallography Open Database and relaxing it with the learned potential PET-OMat", "slab": {"atoms": 32, "thickness_A": 11.3, "surface_cell": {"a": 6.0, "b": 6.0, "gamma": 115.8}}}, "ground_state": {"method": "r²SCAN", "program": "dft", "energy_above_hull_meV_per_atom": 21, "magnetic_order": "antiferromagnetic"}, "notes_on_the_results": {"notes": ["The slab, or the cell that it's set against, may not have kept the crystal's state of spins and orbitals. So its figures are unreliable, and none is given as a value.", "The remaining notes are on the crystal's structure and ground state.", "Only some starts reach its moments, and DFT often gives such a metal moments that the real one lacks, so this one's may not be real."], "on_the_method": {"known_error": "None applies, since it gives no value."}}, "run_times": {"this_property": ["The learned potential PET-OMat, first guess at the structure, which DFT may not use (16 atoms): 12 s on 4 vCPUs (AMD EPYC).", "The learned potential PET-OMat, screening and relaxations of candidate slabs, 4 runs: from 2.6 min (at most 96 atoms, 1 face) to 4.6 min (at most 96 atoms, 13 faces) on 16 vCPUs (AMD EPYC), summing to 13 min.", "r²SCAN relaxation in a fixed cell, 4 runs (spin-polarised, cell with vacuum): from 2.7 min (32 atoms, 36 k-points, 7 steps) to 7.8 min (64 atoms, 24 k-points, 5 steps) on 16 vCPUs (Intel Xeon), summing to 18 min.", "r²SCAN single point, 7 runs (spin-polarised): from 1.9 min (32 atoms, 81 k-points, cell with vacuum) to 8.2 min (64 atoms, 54 k-points, cell with vacuum) on 16 vCPUs, summing to 28 min.", "Together these used 16 vCPU-hours.", "These runs were for 4 cuts of its faces together."]}}